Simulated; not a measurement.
{"formula": "Ba3Bi2RuO9", "space_group": "P-3c1", "property": "Bader charges", "method": {"name": "r²SCAN, with Bader's analysis of the density", "program": "our DFT code", "known_error": "In our tests on over 100 crystals, our DFT code's and VASP's mean charges of an element differed by 0.01 e in the median, and by about 0.3 e at most, in perchlorates, where our DFT code's match a calculation with all the electrons."}, "notes": ["Sites are numbered by element in the order of the structure's list, and are given only where an element's atoms differ by 0.05 e or more.", "A Bader charge is not an oxidation state: in a salt it's usually smaller, and in an alloy it also counts how the atoms share the space.", "Our own script averages the atoms' charges, and gives any maximum of the density on a bond between two like atoms of a non-metal or metalloid to those atoms.", "Electrons between the atoms, as in an electride, count as an atom's unless the density has a maximum there.", "The values leave out spin–orbit coupling.", "The remaining notes are on the crystal's structure and ground state.", "A non-collinear magnetic order, of which none was calculated, may be lower.", "Without a U, r²SCAN can turn an insulating oxide or halide with moments into a metal.", "The magnetic orders were compared without spin–orbit coupling, which is strong on Ru, and can change which is lowest.", "r²SCAN can give a metal moments that are too large, or that the real one lacks, and can choose the wrong order."], "values": {"mean_charges_e": {"Ba": 1.6, "Bi": 2.09, "Ru": 2.07, "O": -1.23}, "charges_of_unlike_sites_e": {"O1": -1.29, "O2": -1.19}, "mean_basin_volumes_Å3": {"Ba": 23.3, "Bi": 15.2, "Ru": 10.0, "O": 13.9}}, "structure": {"cell": {"a": 6.08, "c": 14.704}, "sites": [["Ba", "2a", 0, 0, 0.25], ["Ba", "4d", "1/3", "2/3", 0.0805], ["Bi", "4d", "1/3", "2/3", 0.3362], ["Ru", "2b", 0, 0, 0], ["O", "6f", 0.4565, 0, 0.25], ["O", "12g", 0.1011, 0.303, 0.9237]], "relaxed_in": "r²SCAN", "starting_structure": "a calculated one from the Open Quantum Materials Database"}, "ground_state": {"method": "r²SCAN", "program": "our DFT code", "energy_above_hull_meV_per_atom": 20, "magnetic_order": "antiferromagnetic"}, "notes_on_the_results": {"notes": ["The remaining notes are on the crystal's structure and ground state.", "Another structure of this formula, one from the Materials Project in space group P-1, lies 18 meV per atom below the crystal."]}, "run_times": {"this_property": ["Our DFT code, r²SCAN single point with Bader charges (60 atoms, 128 k-points, spin-polarised): 14 min on 16 vCPUs (AMD EPYC)."]}}